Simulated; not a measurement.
{"formula": "TlHgSbS3", "space_group": "P2_1/m", "property": "orbital make-up of the electronic states", "method": {"name": "r²SCAN+rVV10, with Löwdin's projections of the states", "program": "our DFT code", "known_error": "In our tests on 61 crystals, our DFT code and VASP agreed within 0.05 eV on a centre and 1 point on a share nine times in ten, but another choice of orbitals often changes a share by 10 to 60% of itself, and typically moves a centre by 0.1 eV, or by 0.3 for an early metal's d and 0.7 for a metal's p."}, "notes": ["Our DFT code projects the states on free atoms' orbitals, made orthogonal by Löwdin's method, and our own script averages over energy, so counts and shares are approximate.", "A shell's centre is the mean energy of the middle 80% of its filled states, over all its element's atoms, and its marks are the means around their 10% and 90% points. Its count includes its share of the bonds, so a formally empty shell has one too.", "Energies are from the valence-band top, and states are counted down to −17 eV. A shell may have gaps between its marks, so its centre is a mean and needn't be a level. Weight in a distant band can pull a mark far out, and the centre too.", "The shares of the highest filled and the lowest empty state are means over any states that are degenerate with them. Those within 0.3 eV can differ, since a flatter band nearby can outweigh that state.", "The rest of the states lies in shells that aren't named, such as most elements' outer s, or in no orbital, as between the atoms. Most metals' empty p shells aren't projected on, so their neighbours' counts and shares take in part of that weight.", "These states are calculated without spin–orbit coupling, which would split Hg 5d, Sb 5p and Tl 6p.", "The remaining notes are on the crystal's structure and ground state.", "Without spin–orbit coupling, a narrow gap in r²SCAN+rVV10 of a compound of Sb, Te, Hg or Tl can be too wide as well as too narrow."], "caution": "The crystal's structure or ground state is in some doubt; see the notes after the results.", "values": {"filled_shells": {"Tl 6s": {"electrons_per_atom": 1.9, "centre_eV": -4.45, "lower_mark_eV": -6.5, "upper_mark_eV": -1.1}, "Tl 6p": {"electrons_per_atom": 1.0, "centre_eV": null, "lower_mark_eV": null, "upper_mark_eV": -1.2}, "Hg 5d": {"electrons_per_atom": 9.9, "centre_eV": -6.57, "lower_mark_eV": -7.2, "upper_mark_eV": -5.2}, "Sb 5s": {"electrons_per_atom": 1.9, "centre_eV": -8.24, "lower_mark_eV": -13.2, "upper_mark_eV": -1.4}, "Sb 5p": {"electrons_per_atom": 2.4, "centre_eV": null, "lower_mark_eV": null, "upper_mark_eV": -1.6}, "S 3p": {"electrons_per_atom": 4.7, "centre_eV": -2.56, "lower_mark_eV": -6.2, "upper_mark_eV": -0.7}}, "shares_within_0.3_eV_of_the_valence_band_top_percent": {"S 3p": 72, "Tl 6s": 9, "Sb 5s": 6, "Hg 5d": 4, "Sb 5p": 4, "Tl 6p": 2, "the rest": 3}, "shares_within_0.3_eV_of_the_conduction_band_bottom_percent": {"Sb 5p": 29, "S 3p": 21, "Tl 6p": 21, "Sb 5s": 2, "Tl 6s": 1, "the rest": 26}, "shares_of_the_highest_filled_state_percent": {"S 3p": 76, "Tl 6s": 9, "Sb 5s": 8, "Hg 5d": 3, "Sb 5p": 2, "the rest": 2}, "shares_of_the_lowest_empty_state_percent": {"Sb 5p": 45, "Tl 6p": 12, "S 3p": 11, "Sb 5s": 1, "the rest": 31}}, "structure": {"cell": {"a": 7.852, "b": 3.972, "c": 10.009, "beta": 88.87}, "sites": [["Tl", "2e", 0.0306, 0.25, 0.1715], ["Hg", "2e", 0.2118, 0.25, 0.5241], ["Sb", "2e", 0.5102, 0.25, 0.172], ["S", "2e", 0.2708, 0.25, 0.7644], ["S", "2e", 0.6732, 0.25, 0.9583], ["S", "2e", 0.8066, 0.25, 0.6251]], "relaxed_in": "r²SCAN+rVV10", "starting_structure": "a calculated one from the Alexandria database"}, "ground_state": {"method": "r²SCAN+rVV10", "program": "our DFT code", "energy_above_hull_meV_per_atom": 66, "magnetic_order": "none"}, "notes_on_the_results": {"notes": ["Part of Tl 6p lies far down, among the s bands, which pull its lower mark down to −13.2 eV, and can pull its centre too, which comes out at −5.38 eV, so neither is given as a value.", "Part of Sb 5p lies far down, among the s bands, which pull its lower mark down to −12.1 eV, and can pull its centre too, which comes out at −4.48 eV, so neither is given as a value.", "The remaining notes are on the crystal's structure and ground state.", "The crystal's relaxation moved far from the starting structure."]}, "run_times": {"this_property": ["Our DFT code, r²SCAN+rVV10 single point with density of states (12 atoms, 84 k-points, 588-point k-mesh for the density of states): 16 s on 16 vCPUs (AMD EPYC)."]}}